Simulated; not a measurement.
{"formula": "SrGa3(BO3)4", "space_group": "R32", "property": "relaxed structure and formation energy", "method": {"name": "r²SCAN", "program": "dft", "known_error": "On oxides and halides in our tests, it missed measured formation enthalpies by 0.07 eV per atom and volumes by 1% on average. Its competing phases and elements may have used any of our builds. Put on one zero, their energies agreed within 0.13 meV per atom in nine of ten, but about one magnetic run in fifty ended in another state."}, "notes": ["A learned potential took the relaxation's first steps, and DFT finished it. No distortion of lower symmetry was looked for, except any that an order of spins or orbitals brings, so the crystal may be unstable against one.", "The hull is built from a list of measured and predicted phases of these elements, in the same method. Most of those were relaxed by a learned potential and then loosely by DFT, which in a few left the potential's cell as it was.", "The states at the Fermi level are averaged over about 0.1 eV.", "A label such as B1 counts that element's sites, in the structure's order.", "Our list of phases has no other structure of this formula, so none was compared.", "Without a U, r²SCAN can turn an insulating oxide or halide with moments into a metal.", "r²SCAN can give a metal moments that are too large, or that the real one lacks, and can choose the wrong order."], "caution": "Some of these results are doubtful; see the notes after them.", "values": {"formation_energy_eV_per_atom": -2.393, "energy_above_hull_meV_per_atom": 84, "cohesive_energy_eV_per_atom": 5.85, "band_gap_eV": 0.0, "states_at_fermi_level_per_eV_per_atom": 0.16, "unenhanced_sommerfeld_coefficient_mJ_per_K2_per_mol_of_atoms": 0.38, "density_g_per_cm3": 4.43, "volume_Å3_per_atom": 9.98, "magnetic_order": "ferromagnetic", "kind_of_order_is_decided_in_this_method": false, "net_moment_μB_per_formula_unit": 1.0, "dimensions_of_bonding": 3, "is_polar": false, "nearest_neighbours_Å": {"B–O": 1.36, "Ga–O": 1.91, "Sr–O": 2.47}, "neighbours": {"Sr": "6 O at 2.47 Å [distorted SrO₆ trigonal prism; 6 more O at 3.14 Å]", "Ga": "6 O (2 at 1.91, 2 at 2.01 and 2 at 2.02 Å) [GaO₆ octahedron, angles 77 to 96°]", "B1 and B2": "3 O at 1.36 to 1.39 Å", "O1 and O2": "1 B at 1.38 to 1.39 Å and 2 Ga at 2.01 to 2.02 Å", "O3": "1 B at 1.36 Å, 1 Ga at 1.91 Å (B–O–Ga 138°) and 1 Sr at 2.47 Å"}, "shortest_distances_of_other_pairs_Å": {"Ga–Ga": 3.15, "Sr–Ga": 3.78}, "lowest_mixture_of_other_formulas": [{"formula": "SrB4O7", "space_group": "Pmn2_1", "share_of_atoms": 0.6, "formation_energy_eV_per_atom": -2.823, "structure_is_from": "the Materials Project"}, {"formula": "Ga2O3", "space_group": "C2/m", "share_of_atoms": 0.375, "formation_energy_eV_per_atom": -2.087, "structure_is_from": "the Materials Project"}, {"formula": "O2", "space_group": "C2/m", "share_of_atoms": 0.025, "formation_energy_eV_per_atom": -0.028, "structure_is_from": "the Materials Project"}], "energy_above_that_mixture_meV_per_atom": 84}, "structure": {"cell": {"a": 9.497, "c": 7.665}, "sites": [["Sr", "3a", 0, 0, 0], ["Ga", "9d", 0.5547, 0, 0], ["B", "3b", 0, 0, 0.5], ["B", "9e", 0.442, 0, 0.5], ["O", "9e", 0.5889, 0, 0.5], ["O", "9e", 0.855, 0, 0.5], ["O", "18f", 0.0302, 0.2204, 0.1944]], "relaxed_in": "r²SCAN", "before_relaxation": {"source": "a calculated one from the Alexandria database", "space_group": "R32", "cell": {"a": 9.598, "c": 7.793}, "sites": [["Sr", "3a", 0, 0, 0], ["Ga", "9d", 0.5531, 0, 0], ["B", "3b", 0, 0, 0.5], ["B", "9e", 0.4429, 0, 0.5], ["O", "9e", 0.5894, 0, 0.5], ["O", "9e", 0.8554, 0, 0.5], ["O", "18f", 0.0284, 0.2187, 0.1946]]}}, "notes_on_the_results": {"notes": ["Through its 6 O, Sr shares corners with 6 Ga and 6 B. Through its 6 O, Ga shares edges with 2 Ga, and corners with 2 Sr and 6 B. Through its 3 O, B1 shares corners with 6 Ga. Through its 3 O, B2 shares corners with 2 Sr and 4 Ga.", "The formation energy is relative to fcc Sr (ferromagnetic in r²SCAN, unlike the real metal; the moments lower that metal by about 8 meV per Sr atom), α-Ga, α-rhombohedral B and O₂ molecules.", "The magnetic order is undecided, since a rougher run with opposed spins, which are slight within the atomic spheres, ended near or below parallel spins and wasn't followed up.", "Any gap is under 0.05 eV. Its Fermi level lies about 0.2 eV below a gap of about 5.2 eV, with 1 hole between them for every 20 atoms. A functional without exact exchange, or a high symmetry, can spread out a carrier that the real crystal traps."]}, "run_times": {"relaxation_and_ground_state": ["The learned potential PET-MAD, first guess at the structure, which DFT may not use (20 atoms): 13 s on 4 vCPUs (AMD EPYC).", "r²SCAN single point, 5 runs (20 atoms): from 11 s (100 k-points, light settings) to 18 s (100 k-points, spin-polarised, light settings) on 4 vCPUs (AMD EPYC), summing to 74 s.", "r²SCAN single point, 7 runs: from 12 s (40 atoms, 50 k-points, spin-polarised, light settings) to 21 s (20 atoms, 8×8×8 k-mesh, spin-polarised) on 16 vCPUs (AMD EPYC), summing to 98 s.", "r²SCAN relaxation, 2 runs (20 atoms, 6×6×6 k-mesh): 13 s (4 steps) and 22 s (spin-polarised, 5 steps) on 16 vCPUs (AMD EPYC).", "r²SCAN single point with band energies, 2 runs (20 atoms, 8×8×8 k-mesh, spin-polarised): 23 s (bands at 21 k-points) and 44 s (bands at 164 k-points) on 16 vCPUs (AMD EPYC).", "Together these used 59 vCPU-minutes."]}}